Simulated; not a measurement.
{"formula": "BaNiF4", "space_group": "Cmc2_1", "property": "vacancy", "of": {"defect": "F vacancy", "site": ["F", "4a", 0, 0.3318, 0.7663], "charge": 0}, "method": {"name": "r²SCAN+U (U = 2.4 eV on Ni) supercell, relaxed in a fixed cell", "program": "dft", "known_error": ""}, "notes": ["It is in an antiferromagnetic supercell of 96 atoms that repeats every 11.2 Å.", "With a U, the energy of elemental F has a shift that is fitted to measured formation enthalpies.", "In the compound the chemical potential of F is at most its element's, and wherever it is lower, the vacancy costs less by as much.", "Only the neutral defect was calculated, though in a crystal with a gap a charged one may cost less.", "An element's sites are numbered in the order in which the structure lists them.", "The remaining notes are on the crystal's structure and ground state.", "In our tests on five chlorides and bromides, the gap in r²SCAN with a U was up to 1.5 eV too narrow. We have tested no fluoride, whose gap may be several eV too narrow.", "r²SCAN+U can choose the wrong magnetic order, or give one to a crystal that really has none."], "values": {"formation_energy_with_its_atom_put_in_its_element_eV": 5.4, "element_as": "F₂'s fitted energy", "change_of_net_moment_muB": 1.0}, "structure": {"cell": {"a": 4.171, "b": 14.468, "c": 5.801}, "sites": [["Ba", "4a", 0, 0.1453, 0], ["Ni", "4a", 0, 0.4117, 0.0376], ["F", "4a", 0, 0.0803, 0.542], ["F", "4a", 0, 0.3014, 0.2375], ["F", "4a", 0, 0.3318, 0.7663], ["F", "4a", 0, 0.4739, 0.3517]], "relaxed_in": "r²SCAN+U (U = 2.4 eV on Ni)", "starting_structure": "a measured one from the Crystallography Open Database"}, "ground_state": {"method": "r²SCAN+U", "program": "dft", "energy_above_hull_meV_per_atom": 2, "magnetic_order": "antiferromagnetic"}, "notes_on_the_results": {"notes": ["Of the sites that DFT relaxed, the cheapest is F3.", "Relaxing moves the nearest atom, Ni, by 0.23 Å inwards.", "The crystal's gap in r²SCAN+U is 5.00 eV, and the vacancy leaves 6.0 electrons in it, about 1.4 eV above the valence band (from 1.1 to 1.7 eV in this cell), and 2.0 electrons in it, about 2.2 eV above the valence band, and 1.0 electrons in it, about 3.3 eV above the valence band.", "Taken as a simple anion's, the vacancy frees one electron. A U can hold it on single atoms, so relaxations were started with it on chosen atoms, and with none chosen. In the lowest, it goes mainly to 1 Ni at 2.0 Å from the empty site. The moment within that atom's sphere is 1.1 μB, against 1.7 in the crystal. Every start ended in that state. Other placements may be lower.", "A learned potential (PET-OMat) gave DFT its first guesses, and found no other low minimum by pushing the atoms around this vacancy. Also relaxed: F2, 0.15 eV higher (its largest move is F's 0.20 Å and its highest filled level lies about 3.4 eV above the valence band); F1, 0.38 eV higher (its largest move is Ba's 0.24 Å and its highest filled level lies about 3.3 eV above the valence band). F4 doesn't count, since on relaxing a neighbour moves into the vacancy."]}, "run_times": {"this_property": ["The learned potential PET-OMat, relaxations of a supercell with a vacancy (95 atoms, 4 defect positions): 1.7 min on 16 vCPUs (AMD EPYC).", "r²SCAN+U relaxation in a fixed cell, 13 runs (4 k-points, spin-polarised): from 78 s (96 atoms, 6 steps) to 3.9 min (95 atoms, 20 steps) on 16 vCPUs (AMD EPYC), summing to 33 min.", "r²SCAN+U single point (24 atoms, 16 k-points, spin-polarised): 18 s on 4 vCPUs (AMD EPYC).", "r²SCAN+U single point, 4 runs (spin-polarised): from 23 s (24 atoms, 64 k-points) to 2.9 min (95 atoms, 16 k-points) on 16 vCPUs (AMD EPYC), summing to 8.6 min.", "Together these used 12 vCPU-hours.", "Its runs, timed or not, include those on the perfect crystal, but not any shared ones behind its element's energy."]}}